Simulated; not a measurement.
{"formula": "Zr6Ir5Cu", "space_group": "Immm", "property": "relaxed structure and formation energy", "method": {"name": "r²SCAN", "program": "dft", "known_error": "On alloys and other crystals with few anions or none in our tests, it missed measured formation enthalpies by 0.05 eV per atom and volumes by 1.5% on average. Its competing phases and elements may have used any of our builds. Put on one zero, their energies agreed within 0.13 meV per atom in nine of ten, but about one magnetic run in fifty ended in another state."}, "notes": ["A learned potential took the relaxation's first steps, and DFT finished it. No distortion of lower symmetry was looked for, except any that an order of spins or orbitals brings, so the crystal may be unstable against one.", "The values with spin–orbit coupling rest on a further run, with no atom moved. All the others leave it out.", "The hull is built from a list of measured and predicted phases of these elements, in the same method. Most of those were relaxed by a learned potential and then loosely by DFT, which in a few left the potential's cell as it was.", "In our tests the cohesive energies of 22 transition metals missed by 0.4 eV per atom on average, and a compound carries its elements' errors in proportion.", "The states at the Fermi level are averaged over about 0.1 eV.", "A label such as Zr1 counts that element's sites, in the structure's order.", "The formation energy is relative to ω-Zr (lower in r²SCAN than its usual form), fcc Ir and fcc Cu.", "Our list of phases has no other structure of this formula, so none was compared."], "structure": {"cell": {"a": 4.538, "b": 6.864, "c": 13.643}, "sites": [["Zr", "4g", 0, 0.2543, 0], ["Zr", "8l", 0, 0.2477, 0.3338], ["Ir", "2b", 0, 0.5, 0.5], ["Ir", "4i", 0, 0, 0.1643], ["Ir", "4j", 0.5, 0, 0.3295], ["Cu", "2c", 0.5, 0.5, 0]], "relaxed_in": "r²SCAN", "before_relaxation": {"source": "a guess, made by putting other elements into a known structure and scaling its cell", "space_group": "Immm", "cell": {"a": 4.641, "b": 6.672, "c": 13.936}, "sites": [["Zr", "4g", 0, 0.2456, 0], ["Zr", "8l", 0, 0.2517, 0.3317], ["Ir", "2b", 0, 0.5, 0.5], ["Ir", "4i", 0, 0, 0.1675], ["Ir", "4j", 0.5, 0, 0.3329], ["Cu", "2c", 0.5, 0.5, 0]]}}, "values": {"formation_energy_eV_per_atom": -0.765, "energy_above_hull_meV_per_atom": 96, "cohesive_energy_eV_per_atom": 6.9, "band_gap_eV": 0.0, "states_at_fermi_level_per_eV_per_atom": 0.83, "unenhanced_sommerfeld_coefficient_mJ_per_K2_per_mol_of_atoms": 1.95, "density_g_per_cm3": 12.28, "volume_Å3_per_atom": 17.71, "magnetic_order": "none", "formation_energy_with_spin_orbit_eV_per_atom": -0.758, "band_gap_with_spin_orbit_eV": 0.0, "states_at_fermi_level_with_spin_orbit_per_eV_per_atom": 0.83, "dimensions_of_bonding": 3, "is_polar": false, "nearest_neighbours_Å": {"Zr–Ir": 2.82, "Zr–Cu": 2.83}, "neighbours": {"Zr1": "2 Cu at 2.83 Å, 6 Ir (2 at 2.84, 2 at 2.86 and 2 at 2.87 Å) and 6 Zr (4 at 3.21, 1 at 3.37 and 1 at 3.49 Å)", "Zr2": "7 Ir at 2.82 to 2.87 Å, 1 Cu at 2.83 Å and 6 Zr at 3.21 to 3.46 Å", "Ir1": "8 Zr (4 at 2.85 and 4 at 2.86 Å) and 4 Ir at 3.19 Å", "Ir2": "8 Zr (2 at 2.84, 4 at 2.85 and 2 at 2.87 Å) and 4 Ir (2 at 3.19 and 2 at 3.20 Å)", "Ir3": "8 Zr (2 at 2.82, 4 at 2.84 and 2 at 2.87 Å), 2 Ir at 3.20 Å and 2 Cu at 3.25 Å", "Cu": "8 Zr at 2.83 Å and 4 Ir at 3.25 Å"}, "lowest_mixture_of_other_formulas": [{"formula": "ZrIr", "space_group": "Cmcm", "share_of_atoms": 0.667, "formation_energy_eV_per_atom": -0.972, "structure_is_from": "the Materials Project"}, {"formula": "Zr2IrCu", "space_group": "P2_1/m", "share_of_atoms": 0.333, "formation_energy_eV_per_atom": -0.639, "structure_is_from": "Alexandria"}], "energy_above_that_mixture_meV_per_atom": 96}, "notes_on_the_results": {"notes": ["No lower state came from starting with parallel or opposed spins."]}, "run_times": {"relaxation_and_ground_state": ["The learned potential PET-MAD, first guess at the structure, which DFT may not use (12 atoms): 12 s on 4 vCPUs (AMD EPYC).", "r²SCAN single point, 9 runs (12 atoms): from 10 s (144 k-points, light settings) to 23 s (144 k-points, spin-polarised, light settings) on 4 vCPUs (AMD EPYC), summing to 2.4 min.", "r²SCAN single point, 2 runs: 13 s (12 atoms, 432 k-points) and 17 s (24 atoms, 72 k-points, spin-polarised, light settings) on 16 vCPUs (AMD EPYC).", "r²SCAN relaxation, 2 runs (12 atoms): 14 s (192 k-points, 6 steps) and 21 s (432 k-points, 4 steps) on 16 vCPUs (AMD EPYC).", "r²SCAN single point with band energies (12 atoms, 192 k-points, bands at 175 k-points): 19 s on 16 vCPUs (Intel Xeon).", "r²SCAN single point with density of states (12 atoms, 135 k-points, 1,080-point k-mesh for the density of states): 10 s on 16 vCPUs (AMD EPYC).", "r²SCAN+SOC single point with density of states (12 atoms, 135 k-points, 1,080-point k-mesh for the density of states): 48 s on 16 vCPUs (Intel Xeon).", "Together these used 48 vCPU-minutes."]}}